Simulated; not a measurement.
{"formula": "AgCdInSe3", "space_group": "Cm", "property": "Pockels effect", "method": {"name": "r²SCAN perturbation theory for χ⁽²⁾, the Raman tensors and the Born charges, and r²SCAN+rVV10 finite displacements for the vibrations at Γ, in a clamped cell at 0 K and at low optical frequency", "program": "The DFT code, with our own scripts for combining those by Veithen, Gonze and Ghosez's formula", "known_error": "The error of these figures isn't known, since our tests against measurement counted no such run."}, "notes": ["The remaining notes are on the crystal's structure and ground state.", "r²SCAN+rVV10 puts Cu's and Ag's filled d levels too high, so such a compound's gap is typically 0.6 to 1.1 eV too narrow, and can close."], "structure": {"cell": {"a": 14.222, "b": 4.262, "c": 6.125, "beta": 115.62}, "sites": [["Ag", "2a", 0, 0, 0], ["Cd", "2a", 0.3344, 0, 0.3319], ["In", "2a", 0.6626, 0, 0.6458], ["Se", "2a", 0.1652, 0, 0.9042], ["Se", "2a", 0.4988, 0, 0.2459], ["Se", "2a", 0.831, 0, 0.5826]], "relaxed_in": "r²SCAN+rVV10", "starting_structure": "a calculated one, made by putting other elements into a structure from the Materials Project or the Crystallography Open Database and relaxing it with the learned potential PET-OMat"}, "values": {"largest_r_pm_per_V": null, "largest_n3r_pm_per_V": null, "largest_n3r_over_the_permittivity_along_the_field_pm_per_V": null}, "ground_state": {"method": "r²SCAN+rVV10", "program": "dft", "energy_above_hull_meV_per_atom": 14, "magnetic_order": "none"}, "notes_on_the_results": {"notes": ["This run failed a check, so its figures are only in these notes, as calculated, and aren't given as values. In r²SCAN+rVV10 the gap is only 0.18 eV, which is too small for us to rely on a response of third order. In r²SCAN+rVV10 the least direct gap is only 0.18 eV, which is too small for us to rely on a response of third order. In r²SCAN+rVV10 the least direct gap is only 0.18 eV, which is too small for us to rely on the response to a field.", "The electrons' response keeps r²SCAN's own gap, which is about 0.2 eV on its k-mesh, though a mesh can miss the band edges. The cell is clamped, as above its acoustic resonances, so the part that a piezoelectric strain adds is left out.", "r in pm/V, with its electrons' and its ions' parts in brackets, and x along a, y along b and z normal to both: r₁₁ = −8.07 (−7.42, −0.65), r₃₁ = +4.43 (+2.63, +1.80), r₅₃ = +3.81 (+2.68, +1.13), r₃₃ = +3.62 (+3.47, +0.16), r₂₃ = −3.09 (+2.41, −5.50), r₅₁ = +2.64 (+2.08, +0.56), and the other independent entries are smaller.", "The largest coefficient for any polarisation of the light and direction of the field is 8.62 pm/V, for light polarised at θ = 79° from z and φ = 180° from x, and a field at θ = 87° from z and φ = 180° from x. The clamped permittivity along that field is 10.8.", "Of that coefficient, taken as positive, the electrons give +7.89 pm/V and the ions +0.73. The ions' largest parts come from the vibrations at 184 cm⁻¹ (−2.01 pm/V, with its kinetic energy 69% on Se and 26% on Cd), 162 cm⁻¹ (+1.00 pm/V, with 63% on Se, 22% on Cd and 10% on In) and 116 cm⁻¹ (+0.79 pm/V, with 32% on Cd, 28% on Ag, 21% on Se and 19% on In).", "The electrons' refractive index n at low frequency is 2.804 for light polarised at θ = 62° from z and φ = 0° from x; 2.837 at θ = 28° from z and φ = 180° from x; 3.008 along b (x lies along a, and z is normal to a and b). A field E changes the refractive index n by −n³rE/2.", "The product n³r reaches 193 pm/V, for about the same light and field as r.", "The ratio of n³r to the clamped permittivity along the field reaches 17.9 pm/V, for about the same light and field as r."]}, "run_times": {"this_property": ["r²SCAN DFPT Raman tensors and χ⁽²⁾ with their ground state (6 atoms, 144 k-points, 847-point k-mesh for the density and further k-points of its own for the field's response): 7.5 min on 16 vCPUs (AMD EPYC).", "r²SCAN+rVV10 finite-difference Γ-point phonons with their ground state (6 atoms, 243 k-points): 9.7 min on 4 vCPUs (Intel Xeon Platinum 8259CL).", "r²SCAN DFPT permittivity and Born charges with their ground state (6 atoms, 243 k-points, 243-point k-mesh for the density and further k-points of its own for the field's response): 3.5 min on 4 vCPUs (Intel Xeon 6975P-C).", "Together these used 2.9 vCPU-hours."]}}